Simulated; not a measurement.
{"formula": "La3SbO3", "space_group": "C2/m", "property": "surface energy and band edges", "of": {"face": "(1 0 0)", "termination": "O, with La2Sb at 0.72 Å beneath it as cut"}, "method": {"name": "r²SCAN on a slab, with HSE06 for the band edges that are marked so", "program": "dft", "known_error": "In our tests on ten faces, ionisation energies were on average 0.4 eV off in HSE06 and 0.8 in r²SCAN, and up to 1.1 and 1.7 too low (MgO), and seven faces' affinities 0.3 and 0.4 eV off on average, and up to 0.9 and 1.2; the surface energy is untested."}, "notes": ["The band edges are the crystal's own, and leave out the face's states in the gap.", "The cut breaks 7.8 La–Sb (3.60 Å) and 3.9 La–O (2.34 Å) bonds per nm², for the two new faces together.", "The slab is bare and stoichiometric. A learned potential (PET-OMat) chose its cut and starting positions, from which r²SCAN relaxed it, with its middle held. A reconstruction may have been missed.", "The values leave out spin–orbit coupling."], "structure": {"cell": {"a": 13.893, "b": 4.123, "c": 12.379, "beta": 118.66}, "sites": [["La", "4i", 0.1192, 0, 0.4442], ["La", "4i", 0.1279, 0, 0.8989], ["La", "4i", 0.3462, 0, 0.7933], ["Sb", "4i", 0.377, 0, 0.317], ["O", "4i", 0.064, 0, 0.2024], ["O", "4i", 0.3104, 0, 0.589], ["O", "4i", 0.3392, 0, 0.9883]], "relaxed_in": "r²SCAN", "starting_structure": "a measured one from the Crystallography Open Database", "slab": {"atoms": 42, "thickness_A": 18.3, "surface_cell": {"a": 4.12, "b": 12.38, "gamma": 90.0}}}, "values": {"surface_energy_J_per_m2": 0.63, "ionisation_energy_eV": 2.66, "electron_affinity_eV": 1.67, "ionisation_energy_hse06_eV": 2.75, "electron_affinity_hse06_eV": 1.45, "gap_at_face_eV": 0.67, "filled_surface_states_above_valence_top_eV": 0.33, "tensile_surface_stress_averaged_over_directions_N_per_m": 0.9, "outer_atoms_move_out_from_slab_middle_A": {"O": -0.14}}, "ground_state": {"method": "r²SCAN", "program": "dft", "energy_above_hull_meV_per_atom": 0, "magnetic_order": "none"}, "notes_on_the_results": {"notes": ["The remaining notes are on the crystal's structure and ground state.", "At its size, the gap in r²SCAN is typically 20 to 40% too narrow, by our tests, and can be under half the real one."]}, "run_times": {"this_property": ["The learned potential PET-OMat, first guess at the structure, which DFT may not use (14 atoms): 12 s on 4 vCPUs (AMD EPYC).", "The learned potential PET-OMat, screening and relaxations of candidate slabs, 3 runs (at most 128 atoms): from 59 s (1 face) to 7.2 min (16 faces) on 16 vCPUs (AMD EPYC), summing to 9.5 min.", "r²SCAN relaxation in a fixed cell, 7 runs (cell with vacuum): from 30 s (28 atoms, 12 k-points, 6 steps) to 4.8 min (126 atoms, 4 k-points, 7 steps) on 16 vCPUs (AMD EPYC), summing to 16 min.", "r²SCAN single point, 10 runs: from 18 s (28 atoms, 21 k-points, cell with vacuum) to 7.6 min (126 atoms, 9 k-points, cell with vacuum) on 16 vCPUs (AMD EPYC), summing to 19 min.", "r²SCAN single point, 2 runs: 37 s (14 atoms, 126 k-points) and 46 s (28 atoms, 8 k-points, cell with vacuum) on 4 vCPUs (AMD EPYC).", "r²SCAN single point with band energies, 2 runs (cell with vacuum): 52 s (42 atoms, 21 k-points, bands at 21 k-points) and 5.2 min (126 atoms, 9 k-points, bands at 14 k-points) on 16 vCPUs (AMD EPYC).", "r²SCAN single point with band energies, 2 runs (14 atoms, bands at 1 k-point): 19 s (54 k-points) and 25 s (100 k-points) on 4 vCPUs (AMD EPYC).", "HSE06 single point with band energies (14 atoms, 54 k-points, bands at 4 k-points): 42 s on 16 vCPUs (AMD EPYC).", "HSE06 single point, 2 runs (cell with vacuum): 36 min (28 atoms, 8 k-points) and 1.9 h (56 atoms, 5 k-points) on 16 vCPUs (AMD EPYC).", "HSE06 single point (84 atoms, 4 k-points, cell with vacuum): 4.2 h on 32 vCPUs (Intel Xeon).", "Together these used 188 vCPU-hours.", "These runs were for 3 cuts of its faces together."]}}